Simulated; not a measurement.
{"formula": "SrCu3Sn4O12", "space_group": "Im-3", "property": "infrared spectrum", "method": {"name": "r²SCAN, from the harmonic vibrations at Γ and the Born charges, with those charges from Berry phases, and with the electronic permittivity in HSE06", "program": "dft", "known_error": "In our tests of r²SCAN on 200 measured infrared and Raman lines of 41 crystals, half of the frequencies were within 1.6% and nine in ten within 7%, soft ones worst, but no intensity was compared with a measurement; none of those tests was on a magnet."}, "notes": ["In our tests HSE06's electronic permittivity was 5% below the measured one in MnO, and 7 to 25% below PBEsol+U's in four oxides.", "By symmetry, the optical modes are 2Ag + 2Eg + 4Tg, seen in Raman spectra alone; 11Tu, seen in infrared spectra alone; and 2Au + 2Eu, seen in neither.", "The lines are at their harmonic, transverse frequencies. Stability away from Γ wasn't calculated. Intensities are areas, averaged over directions and for a mole of the formula as it's written. A relative one has the largest as 100, and is null where symmetry forbids the line. Only the main shares of the kinetic energy are given. A line with no motion named may still stretch bonds.", "The values leave out spin–orbit coupling.", "The remaining notes are on the crystal's structure and ground state.", "r²SCAN can choose the wrong magnetic order, or give one to a crystal that really has none."], "caution": "The crystal's structure or ground state is in some doubt; see the notes after the results.", "structure": {"cell": {"a": 7.695}, "sites": [["Sr", "2a", 0, 0, 0], ["Cu", "6b", 0, 0.5, 0.5], ["Sn", "8c", 0.25, 0.25, 0.25], ["O", "24g", 0, 0.1726, 0.3097]], "relaxed_in": "r²SCAN", "starting_structure": "a calculated one from the Materials Project"}, "values": {"infrared_active_lines": 11, "strongest_line_cm-1": 487, "its_intensity_km_per_mol": 4743, "total_intensity_km_per_mol": 13336, "highest_polar_longitudinal_frequency_cm-1": 712, "lines": [{"frequency_cm-1": 119, "symmetry": "Tu", "relative_intensity": 0, "raman_active": false, "kinetic_energy": "Sr 40%, Cu 31%, Sn 22%"}, {"frequency_cm-1": 132, "symmetry": "Eu", "relative_intensity": null, "raman_active": false, "kinetic_energy": "Sn 94%"}, {"frequency_cm-1": 132, "symmetry": "Tu", "relative_intensity": 6, "raman_active": false, "kinetic_energy": "Cu 48%, Sn 25%, Sr 20%"}, {"frequency_cm-1": 153, "symmetry": "Au", "relative_intensity": null, "raman_active": false, "kinetic_energy": "Sn 93%"}, {"frequency_cm-1": 167, "symmetry": "Tu", "relative_intensity": 0, "raman_active": false, "kinetic_energy": "Cu 66%, Sr 16%"}, {"frequency_cm-1": 195, "symmetry": "Tu", "relative_intensity": 0, "raman_active": false, "kinetic_energy": "Sn 45%, Cu 43%"}, {"frequency_cm-1": 219, "symmetry": "Tg", "relative_intensity": null, "raman_active": true, "kinetic_energy": "O 100%"}, {"frequency_cm-1": 254, "symmetry": "Tu", "relative_intensity": 46, "raman_active": false, "kinetic_energy": "O 57%, Sn 33%"}, {"frequency_cm-1": 264, "symmetry": "Tu", "relative_intensity": 2, "raman_active": false, "kinetic_energy": "Sn 51%, O 36%"}, {"frequency_cm-1": 296, "symmetry": "Eg", "relative_intensity": null, "raman_active": true, "kinetic_energy": "O 100%"}, {"frequency_cm-1": 311, "symmetry": "Tu", "relative_intensity": 5, "raman_active": false, "kinetic_energy": "Sn 35%, Cu 34%, O 31%"}, {"frequency_cm-1": 342, "symmetry": "Tu", "relative_intensity": 52, "raman_active": false, "kinetic_energy": "O 47%, Cu 28%, Sn 23%"}, {"frequency_cm-1": 405, "symmetry": "Tg", "relative_intensity": null, "raman_active": true, "kinetic_energy": "O 100%", "motion": "stretches Cu–O"}, {"frequency_cm-1": 410, "symmetry": "Ag", "relative_intensity": null, "raman_active": true, "kinetic_energy": "O 100%"}, {"frequency_cm-1": 487, "symmetry": "Tu", "relative_intensity": 100, "raman_active": false, "kinetic_energy": "O 87%", "motion": "stretches Cu–O"}, {"frequency_cm-1": 500, "symmetry": "Tu", "relative_intensity": 15, "raman_active": false, "kinetic_energy": "O 91%", "motion": "stretches Cu–O"}, {"frequency_cm-1": 503, "symmetry": "Tg", "relative_intensity": null, "raman_active": true, "kinetic_energy": "O 100%", "motion": "stretches Sn–O"}, {"frequency_cm-1": 504, "symmetry": "Ag", "relative_intensity": null, "raman_active": true, "kinetic_energy": "O 100%", "motion": "stretches Cu–O"}, {"frequency_cm-1": 569, "symmetry": "Eg", "relative_intensity": null, "raman_active": true, "kinetic_energy": "O 100%", "motion": "stretches Cu–O"}, {"frequency_cm-1": 586, "symmetry": "Au", "relative_intensity": null, "raman_active": false, "kinetic_energy": "O 93%", "motion": "stretches Sn–O"}, {"frequency_cm-1": 604, "symmetry": "Eu", "relative_intensity": null, "raman_active": false, "kinetic_energy": "O 94%", "motion": "stretches Sn–O"}, {"frequency_cm-1": 636, "symmetry": "Tu", "relative_intensity": 54, "raman_active": false, "kinetic_energy": "O 95%", "motion": "stretches Sn–O"}, {"frequency_cm-1": 677, "symmetry": "Tg", "relative_intensity": null, "raman_active": true, "kinetic_energy": "O 100%", "motion": "stretches Sn–O"}]}, "ground_state": {"method": "r²SCAN", "program": "dft", "energy_above_hull_meV_per_atom": 23, "magnetic_order": "ferromagnetic"}, "notes_on_the_results": {"notes": ["The Born charges, as means over directions and each element's atoms, are 2.54 for Sr, 1.96 for Cu, 4.36 for Sn and −2.16 for O. A flat surface's strongest phonon polariton, at which the permittivity is −1, lies at 691 cm⁻¹.", "The remaining notes are on the crystal's structure and ground state.", "Without a U, the gap in r²SCAN of a compound with moments on an open d shell can be several times too narrow."]}, "run_times": {"this_property": ["r²SCAN finite-difference Γ-point phonons with their ground state (20 atoms, 4×4×4 k-mesh, spin-polarised): 3.1 min on 16 vCPUs (AMD EPYC).", "r²SCAN single point with Berry-phase polarisation (20 atoms, 5×5×5 k-mesh, spin-polarised): 57 s on 4 vCPUs (AMD EPYC).", "r²SCAN single point with Berry-phase polarisation, 8 runs (20 atoms, 5×5×5 k-mesh, spin-polarised): 61 s to 1.9 min each on 16 vCPUs (AMD EPYC), summing to 11 min.", "HSE06 single point (20 atoms, 3×3×3 k-mesh, spin-polarised): 28 s on 16 vCPUs (AMD EPYC).", "HSE06 DFPT permittivity and Born charges with their ground state (20 atoms, 3×3×3 k-mesh, 6×6×6 k-mesh for the field's response in a reduced basis, 2×2×2 k-mesh for the exact exchange in that response, spin-polarised): 17 min on 32 vCPUs (AMD EPYC).", "Together these used 13 vCPU-hours."]}}